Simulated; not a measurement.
{"formula": "Mg3Ni2PdIn3", "space_group": "P-62m", "property": "orbital make-up of the electronic states", "method": {"name": "r²SCAN, with Löwdin's projections of the states", "program": "our DFT code", "known_error": "In our tests on 61 crystals, our DFT code and VASP agreed within 0.05 eV on a centre and 1 point on a share nine times in ten, but another choice of orbitals often changes a share by 10 to 60% of itself, and typically moves a centre by 0.1 eV, or by 0.3 for an early metal's d and 0.7 for a metal's p."}, "notes": ["Our DFT code projects the states on free atoms' orbitals, made orthogonal by Löwdin's method, and our own script averages over energy, so counts and shares are approximate.", "A shell's centre is the mean energy of the middle 80% of its filled states, over all its element's atoms, and its marks are the means around their 10% and 90% points. Its count includes its share of the bonds, so a formally empty shell has one too.", "Energies are from the Fermi level, and states are counted down to −12 eV, or −17 for In 5s and In 5p. A shell may have gaps between its marks, so its centre is a mean and needn't be a level. Weight in a distant band can pull a mark far out, and the centre too.", "Densities of states are of both spins, and are converged to about 5%, except beside narrow peaks and in dips. Those at the Fermi level are averaged over about 0.1 eV, so beside a steep edge they take in its tail.", "The rest of the states lies in shells that aren't named, such as most elements' outer s, or in no orbital, as between the atoms. Most metals' empty p shells aren't projected on, so their neighbours' counts and shares take in part of that weight.", "These states are calculated without spin–orbit coupling, which would split In 5p."], "values": {"filled_shells": {"Ni 3d": {"electrons_per_atom": 9.0, "centre_eV": -1.49, "lower_mark_eV": -2.3, "upper_mark_eV": -0.7}, "Pd 4d": {"electrons_per_atom": 9.6, "centre_eV": -3.51, "lower_mark_eV": -4.5, "upper_mark_eV": -2.4}, "In 5s": {"electrons_per_atom": 1.4, "centre_eV": -5.92, "lower_mark_eV": -8.5, "upper_mark_eV": -1.9}, "In 5p": {"electrons_per_atom": 2.8, "centre_eV": -3.19, "lower_mark_eV": -6.6, "upper_mark_eV": -0.6}}, "states_at_the_fermi_level_per_eV_per_atom": 0.39, "mean_states_per_eV_per_atom_in_ranges_from_the_fermi_level": {"−1.5 to 0 eV": 0.91, "−0.3 to 0 eV": 0.41, "0 to 0.3 eV": 0.36, "0 to 1.5 eV": 0.31}, "shares_at_the_fermi_level_percent": {"In 5p": 36, "Ni 3d": 31, "In 5s": 7, "Pd 4d": 3, "the rest": 23}, "states_at_the_fermi_level_per_eV_per_atom_of_its_element": {"Ni 3d": 0.54, "Pd 4d": 0.11, "In 5s": 0.084, "In 5p": 0.42}}, "structure": {"cell": {"a": 7.534, "c": 3.156}, "sites": [["Mg", "3f", 0.2815, 0, 0], ["Ni", "2c", "1/3", "2/3", 0], ["Pd", "1b", 0, 0, 0.5], ["In", "3g", 0.6151, 0, 0.5]], "relaxed_in": "r²SCAN", "starting_structure": "a calculated one from the Alexandria database"}, "ground_state": {"method": "r²SCAN", "program": "our DFT code", "energy_above_hull_meV_per_atom": 84, "magnetic_order": "none"}, "notes_on_the_results": {"notes": ["Within 1.5 eV of the Fermi level the density of states, per eV and atom and averaged over about 0.1 eV, is highest (2.04) at the lower end of that range. Within 1.5 eV of the Fermi level it is lowest (0.17) at +0.45 eV."]}, "run_times": {"this_property": ["Our DFT code, r²SCAN single point with density of states (9 atoms, 396 k-points, 2,100-point k-mesh for the density of states): 22 s on 16 vCPUs (AMD EPYC)."]}}